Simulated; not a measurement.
{"formula": "Sr(OH)Cl·4H2O", "space_group": "P-1", "property": "electric field gradients and quadrupole couplings", "method": {"name": "r²SCAN+rVV10", "program": "dft", "known_error": "In our tests on 74 crystals, 83 quadrupole couplings of various elements lay typically 10% from the measured ones, and within 25% four times in five, though small ones can be far off."}, "notes": ["The gradients are for atoms at rest. Vzz is the tensor's principal value of largest size. A coupling is the size of eQVzz/h, for the isotope's tabulated quadrupole moment Q (Stone, IAEA, INDC(NDS)-0833, 2021). A site's number counts its element's sites in the structure's order.", "Our tests had no ²H. Where water or a CH₃, NH₃ or NH₄ group turns, a measured coupling is an average, and can be far smaller.", "The remaining notes are on the crystal's structure and ground state.", "The gap in r²SCAN+rVV10 is typically 20 to 30% too narrow, by our tests."], "caution": "Some of these results are doubtful; see the notes after them.", "values": {"sites": {"Sr": {"Vzz_1e21_V_per_m2": 4.44, "asymmetry": 0.58, "isotope": "87Sr", "quadrupole_coupling_size_MHz": 32.8, "highest_NQR_line_MHz": 5.31}, "O1": {"Vzz_1e21_V_per_m2": -12.6, "asymmetry": 0.91, "isotope": "17O", "quadrupole_coupling_size_MHz": 7.83, "highest_NQR_line_MHz": 2.1}, "O2": {"Vzz_1e21_V_per_m2": -12.9, "asymmetry": 0.85, "isotope": "17O", "quadrupole_coupling_size_MHz": 7.99, "highest_NQR_line_MHz": 2.17}, "O3": {"Vzz_1e21_V_per_m2": -11.3, "asymmetry": 0.98, "isotope": "17O", "quadrupole_coupling_size_MHz": 6.97, "highest_NQR_line_MHz": 1.85}, "O4": {"Vzz_1e21_V_per_m2": -12.6, "asymmetry": 0.88, "isotope": "17O", "quadrupole_coupling_size_MHz": 7.77, "highest_NQR_line_MHz": 2.1}, "O5": {"Vzz_1e21_V_per_m2": 12.1, "asymmetry": 0.23, "isotope": "17O", "quadrupole_coupling_size_MHz": 7.47, "highest_NQR_line_MHz": 2.22}, "H1": {"Vzz_1e21_V_per_m2": 4.01, "asymmetry": 0.11, "isotope": "2H", "quadrupole_coupling_size_MHz": 0.277, "highest_NQR_line_MHz": 0.215}, "H2": {"Vzz_1e21_V_per_m2": 3.64, "asymmetry": 0.09, "isotope": "2H", "quadrupole_coupling_size_MHz": 0.251, "highest_NQR_line_MHz": 0.194}, "H3": {"Vzz_1e21_V_per_m2": 3.95, "asymmetry": 0.11, "isotope": "2H", "quadrupole_coupling_size_MHz": 0.273, "highest_NQR_line_MHz": 0.212}, "H4": {"Vzz_1e21_V_per_m2": 2.34, "asymmetry": 0.16, "isotope": "2H", "quadrupole_coupling_size_MHz": 0.162, "highest_NQR_line_MHz": 0.128}, "H5": {"Vzz_1e21_V_per_m2": 2.11, "asymmetry": 0.16, "isotope": "2H", "quadrupole_coupling_size_MHz": 0.146, "highest_NQR_line_MHz": 0.115}, "H6": {"Vzz_1e21_V_per_m2": 2.4, "asymmetry": 0.16, "isotope": "2H", "quadrupole_coupling_size_MHz": 0.166, "highest_NQR_line_MHz": 0.131}, "H7": {"Vzz_1e21_V_per_m2": 2.8, "asymmetry": 0.14, "isotope": "2H", "quadrupole_coupling_size_MHz": 0.193, "highest_NQR_line_MHz": 0.151}, "H8": {"Vzz_1e21_V_per_m2": 3.79, "asymmetry": 0.11, "isotope": "2H", "quadrupole_coupling_size_MHz": 0.262, "highest_NQR_line_MHz": 0.204}, "H9": {"Vzz_1e21_V_per_m2": 4.29, "asymmetry": 0.02, "isotope": "2H", "quadrupole_coupling_size_MHz": 0.296, "highest_NQR_line_MHz": 0.224}, "Cl": {"Vzz_1e21_V_per_m2": 1.2, "asymmetry": 0.15, "Vzz_axis": "at 17° to the line to its nearest atom, an H", "isotope": "35Cl", "quadrupole_coupling_size_MHz": 2.37, "highest_NQR_line_MHz": 1.19}}}, "structure": {"cell": {"a": 5.94, "b": 7.181, "c": 7.618, "alpha": 89.89, "beta": 72.02, "gamma": 88.76}, "sites": [["Sr", "2i", 0.1729, 0.4488, 0.2158], ["O", "2i", 0.1449, 0.6656, 0.9354], ["O", "2i", 0.1786, 0.669, 0.4989], ["O", "2i", 0.1943, 0.3123, 0.6844], ["O", "2i", 0.4611, 0.3272, 0.903], ["O", "2i", 0.4789, 0.2997, 0.351], ["H", "2i", 0.1123, 0.7931, 0.9797], ["H", "2i", 0.1179, 0.1914, 0.7033], ["H", "2i", 0.153, 0.7935, 0.4576], ["H", "2i", 0.2947, 0.674, 0.8275], ["H", "2i", 0.3053, 0.3112, 0.5523], ["H", "2i", 0.3152, 0.682, 0.5501], ["H", "2i", 0.365, 0.3193, 0.8169], ["H", "2i", 0.4626, 0.7952, 0.1031], ["H", "2i", 0.4549, 0.1701, 0.3283], ["Cl", "2i", 0.1633, 0.0084, 0.2125]], "relaxed_in": "r²SCAN+rVV10", "starting_structure": "a calculated one from the Materials Project"}, "ground_state": {"method": "r²SCAN+rVV10", "program": "dft", "energy_above_hull_meV_per_atom": 0, "magnetic_order": "none"}, "notes_on_the_results": {"notes": ["By Löwdin's projections, Cl's p orbital along the axis of Vzz holds 1.85 electrons, and the two across it 1.88 each on average. These counts move charge from anions to cations, so they compare only between sites with like neighbours, and to about 0.03 electron. In our tests an imbalance of under 0.2 electron followed the gradient poorly.", "Where the asymmetry is near 1, Vzz's sign and axis say little."]}, "run_times": {"this_property": ["r²SCAN+rVV10 single point with electric field gradients (32 atoms, 144 k-points): 12 s on 16 vCPUs (AMD EPYC).", "r²SCAN+rVV10 single point (32 atoms, 144 k-points): 25 s on 16 vCPUs (AMD EPYC).", "Together these used 9.9 vCPU-minutes."]}}